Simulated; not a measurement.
{"formula": "AuBi", "space_group": "Cmcm", "property": "Bader charges", "method": {"name": "r²SCAN, with Bader's analysis of the density", "program": "our DFT code", "known_error": "In our tests on over 100 crystals, our DFT code's and VASP's mean charges of an element differed by 0.01 e in the median, and by about 0.3 e at most, in perchlorates, where our DFT code's match a calculation with all the electrons."}, "notes": ["A Bader charge is not an oxidation state: in a salt it's usually smaller, and in an alloy it also counts how the atoms share the space.", "Our own script averages the atoms' charges, and gives any maximum of the density on a bond between two like atoms of a non-metal or metalloid to those atoms.", "Electrons between the atoms, as in an electride, count as an atom's unless the density has a maximum there.", "The values leave out spin–orbit coupling."], "values": {"mean_charges_e": {"Au": -0.58, "Bi": 0.58}, "mean_basin_volumes_Å3": {"Au": 23.5, "Bi": 25.1}}, "structure": {"cell": {"a": 4.195, "b": 10.963, "c": 4.23}, "sites": [["Au", "4c", 0, 0.0915, 0.25], ["Bi", "4c", 0, 0.3577, 0.25]], "relaxed_in": "r²SCAN", "starting_structure": "a calculated one from the Alexandria database"}, "ground_state": {"method": "r²SCAN", "program": "our DFT code", "energy_above_hull_meV_per_atom": 12, "magnetic_order": "none"}, "notes_on_the_results": {"notes": ["The remaining notes are on the crystal's structure and ground state.", "The crystal lies 12 meV per atom above another structure of this formula, one from Alexandria in space group P6_3/mmc."]}, "run_times": {"this_property": ["Our DFT code, r²SCAN single point with Bader charges (4 atoms, 2,160 k-points): 21 s on 4 vCPUs (AMD EPYC)."]}}